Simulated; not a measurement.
{"formula": "Y2AuGa", "space_group": "Amm2", "property": "Mössbauer parameters", "of": {"nucleus": "197Au"}, "method": {"name": "r²SCAN", "program": "dft", "known_error": "Those of linear gold(I) were 11 to 38% too small, and those of square-planar gold(III) up to 1.9 mm/s off, most of all where the measured one is near zero."}, "notes": ["Spin–orbit coupling is left out, which can move the gradients at and beside Au. In our tests it moved some heavy elements' by next to nothing, and Bi's in Bi₂Se₃ by over half.", "The line was fitted to shifts from −1.47 to +2.45 mm/s, so one outside that range may be further off."], "values": {"sites": {"Au": {"isomer_shift_mm_per_s": null, "quadrupole_splitting_mm_per_s": 2.93, "Vzz_1e21_V_per_m2": 27.3, "asymmetry": 0.26, "Vzz_axis": "along b"}}}, "structure": {"cell": {"a": 4.461, "b": 3.853, "c": 11.091}, "sites": [["Y", "2a", 0, 0, 0], ["Y", "2b", 0.5, 0, 0.2826], ["Au", "2a", 0, 0, 0.7208], ["Ga", "2b", 0.5, 0, 0.5599]], "relaxed_in": "r²SCAN", "starting_structure": "a calculated one from the Open Quantum Materials Database"}, "ground_state": {"method": "r²SCAN", "program": "dft", "energy_above_hull_meV_per_atom": 32, "magnetic_order": "none"}, "notes_on_the_results": {"notes": ["The parameters are for atoms at rest. Velocities are for the γ ray of 77.3 keV. The splitting has the sign of eQVzz, for the ground level's tabulated quadrupole moment Q of +547 mb (Stone, IAEA, INDC(NDS)-0833, 2021).", "At Au the isomer shift comes out as +6.24 mm/s.", "By Löwdin's projections in the DFT code, Au's d orbitals hold 9.53 electrons, and dxy + dx²−y² − (dxz + dyz)/2 − dz² is −0.03, with z along the axis of Vzz. These counts move charge from anions to cations, so they compare only between sites with like neighbours, and to about 0.03 electron. A positive imbalance makes Vzz more positive, but uneven p orbitals, which aren't counted, often outweigh it.", "The isomer shift is against a source in Pt, from the density at the nucleus by a straight line that is fitted to the measured shifts of 12 sites. It misses those by nearly a fifth of their range, so the shift isn't given as a value."]}, "run_times": {"this_property": ["r²SCAN single point with electric field gradients (4 atoms, 10,200 k-points): 3.4 min on 4 vCPUs (Intel Xeon).", "r²SCAN single point with electric field gradients on a coarser k-mesh as a check (4 atoms, 3,900 k-points): 94 s on 4 vCPUs (Intel Xeon).", "r²SCAN single point (4 atoms, 2,160 k-points): 63 s on 4 vCPUs (AMD EPYC).", "Together these used 24 vCPU-minutes."]}}